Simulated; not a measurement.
{"material": "amorphous Sn₅₄Ga₂₄In₂₂ oxide", "family": "amorphous oxide semiconductors", "design": {"base": "Sn", "second": "In", "second_percent": 22, "third": "Ga", "third_percent": 24, "fourth": null, "fourth_percent": 0}, "nominal_atomic_percent": {"Ga": 8.66, "In": 7.94, "O": 63.9, "Sn": 19.49}, "method": "One cell of this glass, which learned potentials quenched from the melt and DFT then relaxed. One cell's values scatter about the glass's. Springs kept the hot anions from pairing. So fast a quench leaves more disorder than a real glass has, and the composition may really crystallise or unmix. VASP then calculated the cells in r²SCAN+rVV10 at one k-point, without spin. A cell counts as relaxed if no force is over 0.15 eV/Å. A learned potential proposes how the ions follow a strain or a field, and directions in which it slides are pinned. That can leave one cell's modulus a fifth too high. The moduli are Voigt's averages, an upper bound. Neighbours are counted within 1.32 times the cation's usual distance to its three nearest anions, and their means are over the cations. The mean bond length averages each kind of bond's median. The formation energy is from the elements' crystals and molecules, whose runs had their own cutoff and k-meshes, with no correction. The electrons' responses are plain r²SCAN's. ε∞ is from our DFT code, by perturbation theory on a 3×3×3 mesh, with the cells as VASP had relaxed them. The ions' part of κ is VASP's, with Born charges from a finite field at one k-point. The spectrum is VASP's, of independent electrons on a 3×3×3 mesh, with the empty bands raised by HSE06's shift. Tauc's line is fitted where α is 30,000 to 200,000 per cm, and no gap is given where it ends well below the cells' lowest transitions. The index is at 633 nm, from our DFT code's ε∞, with that spectrum's dispersion.", "check_against_measurements": {"summary": "Against measurements on dense films and bulk glasses of oxides and oxynitrides, this method's mean error, and its root-mean-square error in a change, were: density 1% low and 5% (45 cases); Young's modulus 18% low and 21% (29 cases); index 1% high and 3% (34 cases); dielectric constant κ 3% low and 37% (76 cases); Tauc gap 13% low and 23% (31 cases, and 1 with no value). Over amorphous materials of all sorts, they were 1% high and 2% for 50 bond lengths, and 1% high and 13% for 53 coordination numbers. No formation energy or thermal conductivity was compared. Those cases had ε∞ from VASP's finite field at one k-point, so the index and κ with our DFT code's ε∞ haven't been compared with measurements.", "properties": {"density": {"bar": "met", "least_change_taken_as_resolved": "12%"}, "Young's modulus": {"bar": "missed, with an error in a change of 21% (23% among films), against a bar of 11% and 64% for predicting no change", "least_change_taken_as_resolved": "26%"}, "refractive index": {"bar": "missed, with an error in a change of 4.1% among films, against a bar of 3.5% and 19% for predicting no change", "least_change_taken_as_resolved": "7%"}, "dielectric constant κ": {"bar": "missed, with an error in a change of 37% (45% among films), against a bar of 15% and 90% for predicting no change", "least_change_taken_as_resolved": "57%"}, "mean bond length": {"bar": "missed, with an error in a change of 2.7% among films, against a bar of 2% and 22% for predicting no change", "least_change_taken_as_resolved": "4%"}, "mean coordination number": {"bar": "missed, with an error in a change of 13% (15% among films), against a bar of 10% and 69% for predicting no change", "least_change_taken_as_resolved": "17%"}}}, "atoms_in_the_cell": {"Ga": 9, "In": 7, "O": 62, "Sn": 19}, "density_g_per_cm3": 6.491, "youngs_modulus_gpa": 129.172, "mean_coordination": 5.543, "mean_bond_length_angstrom": 2.055, "formation_energy_ev_per_atom": -1.821, "static_dielectric_constant": 15.654, "refractive_index": 2.116, "bulk_modulus_gpa": 113.754, "shear_modulus_gpa": 49.274, "electronic_dielectric_constant": 4.259, "hse06_gap_between_levels_at_gamma_ev": 2.406, "failures": [], "structure_from_the_learned_potential": {"cubic_cell_side_angstrom": 10.625, "positions_angstrom": {"Ga": [[4.859, 4.709, 2.381], [3.319, 2.159, 1.289], [5.724, 6.144, 10.314], [2.278, 8.131, 5.853], [8.106, 1.508, 6.152], [1.743, 10.27, 8.35], [3.248, 10.27, 3.753], [7.665, 4.933, 5.391], [5.356, 10.435, 6.207]], "In": [[0.451, 6.635, 9.985], [7.998, 8.505, 0.712], [0.212, 8.148, 3.532], [0.902, 2.936, 7.772], [6.475, 7.277, 7.526], [8.488, 5.754, 2.095], [10.475, 3.207, 0.44]], "O": [[4.759, 6.158, 8.48], [8.071, 9.857, 2.384], [4.091, 0.654, 5.201], [8.522, 9.371, 9.509], [8.837, 7.444, 3.554], [2.108, 6.527, 8.539], [1.083, 4.853, 0.369], [1.8, 3.979, 4.012], [9.979, 2.459, 9.09], [2.822, 3.791, 8.888], [8.088, 8.329, 6.275], [4.025, 3.436, 6.567], [0.411, 10.353, 9.667], [5.243, 0.753, 7.871], [0.247, 9.678, 1.977], [10.258, 4.275, 2.448], [8.299, 5.543, 7.081], [4.476, 6.397, 2.976], [7.155, 3.054, 5.674], [5.421, 8.657, 8.907], [2.723, 8.959, 7.476], [5.982, 8.495, 3.609], [8.641, 2.108, 3.573], [1.717, 2.056, 5.794], [5.453, 8.624, 6.253], [10.156, 7.476, 8.149], [10.22, 4.981, 8.721], [4.221, 7.076, 0.288], [2.256, 1.366, 8.194], [4.918, 3.638, 3.944], [3.334, 10.038, 9.817], [0.575, 7.432, 5.578], [9.489, 6.992, 0.741], [4.607, 1.889, 10.343], [9.873, 2.156, 5.991], [3.346, 6.487, 5.95], [6.958, 0.29, 5.22], [3.38, 9.545, 1.998], [5.986, 9.531, 0.809], [7.142, 1.024, 10.056], [8.38, 4.073, 0.327], [1.568, 6.936, 2.641], [6.224, 6.056, 5.735], [3.501, 8.533, 4.486], [9.592, 4.938, 5.078], [9.434, 1.439, 0.853], [0.323, 10.166, 7.055], [3.276, 3.984, 1.704], [6.694, 6.965, 1.311], [6.091, 2.137, 1.948], [6.66, 3.551, 8.881], [1.272, 4.655, 6.679], [1.564, 9.763, 4.518], [5.676, 4.584, 0.719], [9.557, 10.098, 4.515], [8.45, 0.432, 7.62], [7.287, 4.702, 3.455], [1.749, 1.475, 0.687], [7.286, 6.494, 9.349], [0.462, 1.538, 3.495], [3.303, 1.457, 3.026], [1.77, 8.181, 10.457]], "Sn": [[9.298, 9.146, 7.596], [1.752, 10.015, 0.668], [6.588, 2.84, 0.153], [3.314, 2.633, 4.734], [9.134, 0.699, 9.603], [3.179, 5.205, 7.474], [8.254, 4.755, 8.964], [9.57, 0.511, 2.604], [10.431, 3.316, 4.258], [0.491, 0.554, 5.342], [1.629, 5.068, 2.287], [3.448, 7.917, 9.189], [5.424, 10.473, 9.781], [7.784, 9.057, 4.31], [6.755, 2.724, 3.683], [4.009, 2.304, 8.308], [10.369, 5.976, 6.766], [4.9, 7.194, 4.826], [4.942, 8.151, 1.841]]}}, "structure_relaxed_by_dft": {"cubic_cell_side_angstrom": 10.617, "positions_angstrom": {"Ga": [[4.895, 4.701, 2.392], [3.329, 2.17, 1.273], [5.714, 6.131, 10.3], [2.267, 8.137, 5.847], [8.098, 1.506, 6.153], [1.765, 10.288, 8.345], [3.233, 10.269, 3.741], [7.653, 4.923, 5.374], [5.341, 10.431, 6.207]], "In": [[0.451, 6.631, 9.979], [7.984, 8.489, 0.711], [0.203, 8.133, 3.525], [0.9, 2.941, 7.769], [6.478, 7.267, 7.522], [8.487, 5.73, 2.092], [10.502, 3.175, 0.447]], "O": [[4.774, 6.155, 8.466], [8.057, 9.837, 2.387], [4.073, 0.66, 5.199], [8.525, 9.354, 9.506], [8.822, 7.42, 3.563], [2.11, 6.533, 8.527], [1.09, 4.85, 0.364], [1.809, 3.98, 4.005], [9.953, 2.461, 9.077], [2.862, 3.816, 8.907], [8.087, 8.319, 6.276], [4.021, 3.437, 6.557], [0.411, 10.375, 9.659], [5.238, 0.757, 7.869], [0.241, 9.676, 1.988], [10.264, 4.268, 2.445], [8.289, 5.525, 7.077], [4.467, 6.385, 2.977], [7.146, 3.055, 5.685], [5.416, 8.659, 8.897], [2.743, 8.967, 7.464], [5.973, 8.487, 3.604], [8.631, 2.111, 3.569], [1.703, 2.063, 5.782], [5.462, 8.618, 6.243], [10.152, 7.465, 8.144], [10.226, 4.966, 8.708], [4.203, 7.076, 0.283], [2.28, 1.396, 8.178], [4.915, 3.615, 3.952], [3.324, 10.052, 9.811], [0.561, 7.425, 5.57], [9.483, 6.98, 0.748], [4.608, 1.884, 10.342], [9.864, 2.164, 5.993], [3.342, 6.485, 5.943], [6.936, 0.307, 5.201], [3.361, 9.538, 1.987], [5.969, 9.527, 0.812], [7.138, 1.013, 10.053], [8.384, 4.056, 0.33], [1.574, 6.934, 2.641], [6.228, 6.064, 5.713], [3.496, 8.532, 4.471], [9.585, 4.932, 5.068], [9.418, 1.427, 0.856], [0.334, 10.15, 7.052], [3.294, 3.989, 1.704], [6.676, 6.951, 1.312], [6.075, 2.135, 1.948], [6.655, 3.53, 8.867], [1.282, 4.658, 6.673], [1.551, 9.752, 4.524], [5.679, 4.567, 0.708], [9.526, 10.101, 4.532], [8.444, 0.426, 7.616], [7.26, 4.67, 3.431], [1.724, 1.509, 0.689], [7.296, 6.482, 9.346], [0.456, 1.53, 3.495], [3.291, 1.458, 3.011], [1.757, 8.191, 10.443]], "Sn": [[9.299, 9.136, 7.595], [1.736, 10.023, 0.671], [6.603, 2.83, 0.16], [3.308, 2.63, 4.73], [9.125, 0.696, 9.599], [3.185, 5.208, 7.47], [8.257, 4.738, 8.959], [9.545, 0.512, 2.611], [10.445, 3.318, 4.255], [0.48, 0.553, 5.346], [1.651, 5.066, 2.277], [3.441, 7.923, 9.183], [5.412, 10.47, 9.777], [7.77, 9.036, 4.311], [6.735, 2.68, 3.702], [4.038, 2.332, 8.309], [10.36, 5.968, 6.758], [4.888, 7.19, 4.82], [4.926, 8.142, 1.842]]}}, "run_times": ["r²SCAN response to a field in our DFT code, 4 runs (97 atoms): 27 to 30 s each on one H100."]}